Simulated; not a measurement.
{"formula": "FePd", "space_group": "P4/nmm", "property": "magnetic ground state among collinear orders", "method": {"name": "r²SCAN", "program": "dft", "known_error": "On metals of V to Ni other than oxides and halides in our tests, it told rightly whether a magnet has a net moment or is an antiferromagnet in 82 of 96, made strong magnets' net moments 14% too large on average, and gave moments to 13 of 22 that have no magnetic order. Its competing phases and elements may have used any of our builds. Put on one zero, their energies agreed within 0.13 meV per atom in nine of ten, but about one magnetic run in fifty ended in another state."}, "notes": ["The moments are spins alone, and a site's is that within a sphere whose radius is about 0.4 of its atom's shortest bond.", "Moments that are too large can reverse the polarisation's sign, as they do in iron.", "r²SCAN puts the magnetic metals Cr, Fe and Co too low in energy beside many of their compounds, so one that has been made can seem unstable, most of all where that element is among its competing phases.", "In our tests r²SCAN made most magnetic metals' net moments too large, a few by over half. A weak moment can be several times too large, and even a large one may not be real."], "caution": "Some of these results are doubtful; see the notes after them.", "values": {"magnetic_order": "ferromagnetic", "kind_of_order_is_decided_in_this_method": true, "net_moment_μB_per_formula_unit": 3.39, "magnetisation_T": 1.44, "site_moments_μB": {"Fe": 3.19, "Pd": 0.31}, "spin_polarisation_at_fermi_level_percent": -61, "list_of_orders": [{"order": "parallel spins", "energy_meV_per_magnetic_atom": 0}, {"order": "spins opposed in none of the Fe–Fe pairs at 2.53 Å, all at 5.56 Å and all at 6.70 Å", "energy_meV_per_magnetic_atom": 8.2}, {"order": "spins opposed in 1/4 of the Fe–Fe pairs at 2.53 Å, 3/4 at 5.56 Å and all at 6.70 Å", "energy_meV_per_magnetic_atom": 143}, {"order": "spins opposed in 1/4 of the Fe–Fe pairs at 2.53 Å, 1/4 at 5.56 Å and none at 6.70 Å", "energy_meV_per_magnetic_atom": 189}, {"order": "spins opposed in all of the Fe–Fe pairs at 2.53 Å, none at 5.56 Å and all at 6.70 Å", "energy_meV_per_magnetic_atom": 465}]}, "measured": ["Measured on FePd (CuAu type, P4/mmm): ordered moment 2.9 μB (for Fe, ordered state).", "Measured on FePd (CuAuI type, P4/mmm): ordered moment 0.35 μB (for Pd).", "Measured on FePd (CuAu (L1_0) type, ordered, P4/mmm): ordered moment 2.9 μB (for Fe, extrapolated to 0 K, neutron diffraction and magnetization).", "Measured on FePd (CuAu (L1_0) type, ordered, P4/mmm): ordered moment 0.3 μB (for Pd, extrapolated to 0 K, neutron diffraction and magnetization).", "Measured on FePd (P4/mmm): ordered moment 0.3 μB (for Pd, extrapolated from room temperature to 0 K, by neutron diffraction).", "Measured on FePd (P4/mmm): saturation magnetisation 1.382 T.", "Measured on FePd (L1_0, P4/mmm): saturation magnetisation 1.37 T (298 K).", "Measured on FePd (tetragonal, P4/mmm): saturation magnetisation 1.39 T.", "Measured on FePd (alloy, Fm-3m): saturation moment per atom 1.685 μB (magnetic induction)."], "structure": {"origin_choice": 2, "cell": {"a": 2.861, "c": 6.707}, "sites": [["Fe", "2c", 0.25, 0.25, 0.1132], ["Pd", "2c", 0.25, 0.25, 0.6493]], "relaxed_in": "r²SCAN", "starting_structure": "a calculated one from the Alexandria database"}, "ground_state": {"method": "r²SCAN", "program": "dft", "energy_above_hull_meV_per_atom": 8}, "notes_on_the_results": {"notes": ["By their coarse meshes of k-points, the list's energies can be several meV off.", "The polarisation is averaged over about 0.1 eV, and is negative since it favours the minority spin.", "The crystal's relaxation moved far from the starting structure.", "The crystal's relaxation began in space group Pmmn with 4 atoms in the primitive cell, and ended within 0.03 Å of the higher symmetry of space group P4/nmm.", "This is the lowest state found from 18 collinear starts. The list's distances and energies, per Fe, are from rougher runs with fewer k-points, on the structure relaxed from parallel spins. With the two compared states relaxed and with the full k-points, the best other state lies 7.2 meV per Fe higher. The list leaves out further states, from +280 up."]}}